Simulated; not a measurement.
{"formula": "Tl2Cu3(SeO3)6", "space_group": "P-1", "property": "altermagnetism and spin splitting", "method": {"name": "r²SCAN", "program": "dft", "known_error": "Its classing of a given order agreed with a second analysis for all 137 antiferromagnets in our tests, so it is as sure as the calculated order and structure."}, "notes": ["The values leave out spin–orbit coupling.", "The remaining notes are on the crystal's structure and ground state.", "r²SCAN can choose the wrong magnetic order, or give one to a crystal that really has none."], "caution": "The crystal's structure or ground state is in some doubt; see the notes after the results.", "values": {"is_altermagnet": false, "largest_spin_moment_within_a_sphere_μB": 0.67}, "structure": {"cell": {"a": 4.742, "b": 9.697, "c": 10.106, "alpha": 67.35, "beta": 82.03, "gamma": 79.16}, "sites": [["Tl", "2i", 0.44, 0.3165, 0.6787], ["Cu", "1a", 0, 0, 0], ["Cu", "2i", 0.2065, 0.527, 0.0894], ["Se", "2i", 0.0852, 0.0764, 0.6509], ["Se", "2i", 0.3113, 0.6475, 0.6738], ["Se", "2i", 0.3793, 0.2158, 0.0357], ["O", "2i", 0.0203, 0.9643, 0.8255], ["O", "2i", 0.0731, 0.7462, 0.36], ["O", "2i", 0.104, 0.3609, 0.0388], ["O", "2i", 0.1288, 0.4946, 0.7295], ["O", "2i", 0.2599, 0.1494, 0.9213], ["O", "2i", 0.3725, 0.6937, 0.0964], ["O", "2i", 0.4233, 0.4214, 0.4252], ["O", "2i", 0.4329, 0.1056, 0.6402], ["O", "2i", 0.4829, 0.6244, 0.8192]], "relaxed_in": "r²SCAN", "starting_structure": "a measured one from the Crystallography Open Database"}, "ground_state": {"method": "r²SCAN", "program": "dft", "energy_above_hull_meV_per_atom": 0, "magnetic_order": "antiferromagnetic"}, "notes_on_the_results": {"notes": ["In the calculated order, spins are opposed in all of the Cu2–Cu2 pairs at 3.08 Å and in all at 3.17 Å. An element's sites are numbered as they come in the structure. The real crystal's pattern can be another.", "It isn't an altermagnet, since a translation takes one spin's atoms to the other's, which makes the two spins' bands the same at every k-point. None of the orders that were searched is one.", "The remaining notes are on the crystal's structure and ground state.", "Without a U, the gap in r²SCAN of a compound with moments on an open d shell can be several times too narrow."]}}